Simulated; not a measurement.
{"formula": "InSn2Bi", "space_group": "I-42d", "property": "orbital make-up of the electronic states", "method": {"name": "r²SCAN+rVV10, with Löwdin's projections of the states", "program": "our DFT code", "known_error": "In our tests on 61 crystals, our DFT code and VASP agreed within 0.05 eV on a centre and 1 point on a share nine times in ten, but another choice of orbitals often changes a share by 10 to 60% of itself, and typically moves a centre by 0.1 eV, or by 0.3 for an early metal's d and 0.7 for a metal's p."}, "notes": ["Our DFT code projects the states on free atoms' orbitals, made orthogonal by Löwdin's method, and our own script averages over energy, so counts and shares are approximate.", "A shell's centre is the mean energy of the middle 80% of its filled states, over all its element's atoms, and its marks are the means around their 10% and 90% points. Its count includes its share of the bonds, so a formally empty shell has one too.", "Energies are from the Fermi level, and states are counted down to −17 eV. A shell may have gaps between its marks, so its centre is a mean and needn't be a level. Weight in a distant band can pull a mark far out, and the centre too.", "Densities of states are of both spins, and are converged to about 5%, except beside narrow peaks and in dips. Those at the Fermi level are averaged over about 0.1 eV, so beside a steep edge they take in its tail.", "The rest of the states lies in shells that aren't named, such as most elements' outer s, or in no orbital, as between the atoms.", "These states are calculated without spin–orbit coupling, which would split Bi 6p, In 5p and Sn 5p."], "values": {"filled_shells": {"In 5s": {"electrons_per_atom": 1.1, "centre_eV": -6.1, "lower_mark_eV": -8.7, "upper_mark_eV": -3.2}, "In 5p": {"electrons_per_atom": 2.0, "centre_eV": -3.1, "lower_mark_eV": -7.8, "upper_mark_eV": -0.8}, "Sn 5s": {"electrons_per_atom": 1.4, "centre_eV": -7.48, "lower_mark_eV": -10.0, "upper_mark_eV": -4.1}, "Sn 5p": {"electrons_per_atom": 2.5, "centre_eV": -2.69, "lower_mark_eV": -7.6, "upper_mark_eV": -0.9}, "Bi 6s": {"electrons_per_atom": 1.7, "centre_eV": -11.49, "lower_mark_eV": -12.1, "upper_mark_eV": -7.5}, "Bi 6p": {"electrons_per_atom": 3.2, "centre_eV": -3.01, "lower_mark_eV": -7.0, "upper_mark_eV": -1.2}}, "states_at_the_fermi_level_per_eV_per_atom": 0.11, "mean_states_per_eV_per_atom_in_ranges_from_the_fermi_level": {"−1.5 to 0 eV": 0.4, "−0.3 to 0 eV": 0.11, "0 to 0.3 eV": 0.088, "0 to 1.5 eV": 0.39}, "shares_at_the_fermi_level_percent": {"Sn 5p": 47, "In 5p": 20, "Bi 6p": 17, "Sn 5s": 8, "Bi 6s": 4, "In 5s": 3, "the rest": 2}, "states_at_the_fermi_level_per_eV_per_atom_of_its_element": {"In 5s": 0.012, "In 5p": 0.086, "Sn 5s": 0.017, "Sn 5p": 0.1, "Bi 6s": 0.018, "Bi 6p": 0.073}}, "structure": {"cell": {"a": 6.64, "c": 13.374}, "sites": [["In", "4a", 0, 0, 0], ["Sn", "8d", 0.2331, 0.25, 0.125], ["Bi", "4b", 0, 0, 0.5]], "relaxed_in": "r²SCAN+rVV10", "starting_structure": "a calculated one from the Alexandria database"}, "ground_state": {"method": "r²SCAN+rVV10", "program": "our DFT code", "energy_above_hull_meV_per_atom": 101, "magnetic_order": "none"}, "notes_on_the_results": {"notes": ["Within 1.5 eV of the Fermi level the density of states, per eV and atom and averaged over about 0.1 eV, is highest (0.71) at +0.90 eV. Within 1.5 eV of the Fermi level it is lowest (0.079) at +0.05 eV.", "The remaining notes are on the crystal's structure and ground state.", "Spin–orbit coupling takes the ground state's density of states at the Fermi level from 0.11 to 0.13 per eV per atom."]}, "run_times": {"this_property": ["Our DFT code, r²SCAN+rVV10 single point with density of states (8 atoms, 6×6×6 k-mesh, 11×11×11 k-mesh for the density of states): 29 s on 16 vCPUs (AMD EPYC)."]}}